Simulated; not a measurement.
{"material": "amorphous SiO₂/largely crystalline HfO₂ with an oxide layer of 75% Gd and 25% Sr", "family": "dipole layers between amorphous silica and largely crystalline hafnia", "design": {"dopant": "Sr", "codopant": "Gd", "share": 75}, "added_cations_1e14_per_cm2": {"Gd": 5.44, "Sr": 1.81}, "method": "Learned potentials made this structure. NEP89 quenched the two films, and PET-MAD relaxed them, and then, with every mass set to 25 u, melted the middle of the stack at 5000 K, held it at 3200 K for 4.5 ps, cooled it to 1400 K in 9 ps and then to 100 K, and relaxed it. r²SCAN in VASP at 420 eV (PAW, Γ point, dipole correction) then relaxed it for up to 12 steps, towards 0.12 eV/Å. Atoms tagged 0 stayed where the potentials put them, and those tagged 2 moved as one body. A threshold shift is the vacuum step of a blank, which is the same stack with a layer of HfO₂, less this stack's. The learned potential is poor for open 4f shells, so it melted Y in place of Gd, and only the DFT relaxation tells the two apart. There Gd is trivalent, with its 4f electrons held in the core, so their levels are left out of the gap. Our DFT code has no PAW file of Eu, Gd or Yb with 4f in the core, so VASP calculated these cells. The undoped ones are our DFT code's.", "check_against_measurements": "This method missed its check: for six elements, differences between mean shifts were 0.32 V off, where 0.25 was allowed and predicting no change gives 0.44. That supports a large change's direction, and not its size. The other quantities are unchecked. Measured with Gd alone, in other stacks: about −0.35 V from a cap of unknown dose, though +0.11 V without the gate's silicon overlayer (Caraveo-Frescas et al., Applied Physics Letters, 2012). Measured with Sr alone, in other stacks: the most negative of five caps of unknown dose (Kirsch et al., Applied Physics Letters, 2008), whose shifts were 0.25 to 0.6 V in size (Sivasubramani et al., VLSI Symposium 2007).", "limits": "There is no silicon channel, gate metal or fixed charge, and the layer was put at the interface by hand. The potentials have no explicit long-range electrostatics. PET-MAD's energies favour large dipoles more than r²SCAN's do, so it probably exaggerates differences between layers. The slab's free faces can set its gap. The melt's height is fixed by an assumed volume for each oxide, which the added thickness mostly repeats.", "note": "This is one small glass. Its step scatters from glass to glass by 0.6 to 1.2 V, depending on the layer, so only the mean of many is a prediction. A state's shares are of its weight inside VASP's PAW spheres, and another division would give other shares.", "zero_of_the_shifts": "The blank only adds HfO₂ to HfO₂, which should shift nothing, yet its vacuum step lies 0.26 ± 0.05 V from that of the stack with no layer, for an unknown cause. So the zero of these shifts is unsure by about that much, and those from the blank were mostly more negative than the measured ones.", "threshold_shift_of_all_cells_V": {"mean": -0.618, "standard_error": 0.074, "cells": 128, "mean_from_the_stack_with_no_layer": -0.353}, "r2SCAN": {"vacuum_step_hafnia_less_silica_eV": -0.039, "slab_gap_eV": 4.005, "highest_filled_state_shares": {"O": 0.91, "Si": 0.0, "Hf": 0.06, "Gd": 0.02, "Sr": 0.0}, "lowest_empty_state_shares": {"O": 0.48, "Si": 0.26, "Hf": 0.03, "Gd": 0.22, "Sr": 0.01}, "threshold_shift_V": -1.791, "largest_force_left_eV_per_angstrom": 0.077, "dopants": {"Gd": {"effective_coordination_number": 5.39, "oxygen_bond_angstrom": 2.313, "share_of_its_oxygens_on_Si": 0.42, "share_of_its_oxygens_on_Hf": 0.54}, "Sr": {"effective_coordination_number": 5.66, "oxygen_bond_angstrom": 2.526, "share_of_its_oxygens_on_Si": 0.36, "share_of_its_oxygens_on_Hf": 0.55}}, "Si_O_Si_bridges": 44, "oxygens_on_one_Si": 8, "O_O_bonds": 0}, "structure_from_the_learned_potentials": {"cell_angstrom": [10.5, 10.5, 29.0], "elements": "O O Si O O Si O O O O Si Si O Si O O Si Si Si O Si O O O Si Si O O O O Si Si O O O O Si O O O O O Si O Si Si O Si O O O O Si O O O O O O O O Si O Si Si Si O O Si O O O O O Hf O O O O O O Hf Hf Hf Hf O Hf Hf O O O O O O O Hf O Hf O O O O O O Hf O Hf Hf O O Hf O Hf O O O O O Hf Hf Hf O O Hf O O O Hf O O O Hf Hf O O Hf O O O O Hf Hf O O Gd O Gd O Sr O Gd Gd O O O Gd O Sr Gd O O O O", "tags": "1001110011011110011100101001010001101000000101000011000101100111111101012112212121111221111122222121122112221122212211111111222211122122121122221111111111111111111", "positions_angstrom": [[10.232, 5.432, 11.199], [4.109, 6.675, 7.315], [1.584, 4.051, 7.839], [9.182, 9.16, 12.028], [7.407, 5.556, 10.869], [1.04, 4.45, 10.925], [2.352, 7.379, 5.562], [8.678, 5.124, 7.456], [2.097, 0.189, 9.329], [8.833, 3.27, 9.534], [1.629, 8.667, 6.283], [8.707, 5.259, 11.867], [0.874, 2.415, 14.45], [1.33, 9.271, 9.35], [6.116, 8.933, 12.288], [1.655, 8.47, 7.909], [7.398, 9.168, 8.372], [1.98, 9.319, 12.335], [9.144, 9.954, 10.656], [4.272, 3.177, 12.344], [3.836, 0.393, 6.14], [2.869, 3.189, 7.371], [4.668, 5.368, 10.908], [0.127, 3.354, 7.674], [3.879, 4.815, 12.226], [7.943, 5.652, 6.092], [7.91, 9.407, 5.272], [10.276, 9.684, 9.537], [6.96, 10.434, 7.452], [1.321, 0.308, 12.601], [5.672, 6.67, 7.735], [6.789, 10.482, 5.831], [5.194, 10.15, 5.59], [1.762, 8.658, 10.827], [3.607, 9.687, 12.488], [5.534, 3.272, 6.497], [0.736, 0.84, 14.096], [0.074, 8.82, 5.795], [6.182, 8.06, 8.431], [6.534, 6.389, 6.404], [7.602, 4.289, 5.219], [2.514, 9.981, 5.888], [3.943, 3.288, 6.141], [4.567, 9.886, 10.055], [9.007, 8.393, 5.998], [5.0, 9.851, 11.631], [3.984, 0.674, 7.746], [2.973, 6.073, 6.309], [8.116, 2.613, 7.122], [3.692, 1.853, 5.387], [0.442, 2.932, 11.116], [1.675, 4.483, 9.436], [9.042, 3.619, 7.97], [3.614, 4.779, 5.487], [7.008, 1.477, 5.186], [6.116, 3.276, 10.44], [8.846, 6.849, 5.445], [2.236, 4.816, 12.01], [8.614, 3.599, 12.099], [8.65, 8.45, 7.596], [5.913, 5.393, 8.703], [3.66, 0.52, 9.281], [8.976, 1.08, 11.151], [9.342, 2.669, 10.961], [5.007, 2.339, 11.148], [6.073, 4.91, 10.221], [1.863, 0.23, 15.159], [3.906, 1.912, 10.064], [7.038, 2.917, 5.956], [7.751, 9.68, 9.847], [1.665, 5.462, 7.061], [5.564, 0.956, 11.874], [0.444, 6.029, 23.807], [3.758, 0.988, 18.219], [3.38, 4.353, 19.586], [8.084, 7.77, 21.798], [5.364, 0.775, 21.994], [4.092, 2.548, 20.228], [8.129, 2.518, 23.753], [1.214, 0.313, 18.484], [0.439, 2.529, 23.812], [4.768, 9.665, 18.42], [2.558, 7.519, 19.711], [8.367, 6.115, 16.904], [6.216, 9.493, 15.923], [0.437, 9.531, 23.814], [6.836, 4.269, 23.38], [7.585, 7.895, 19.681], [6.414, 0.256, 17.647], [3.59, 9.549, 20.105], [9.727, 6.266, 15.574], [4.463, 4.736, 17.933], [8.084, 4.267, 21.795], [8.129, 9.515, 23.759], [5.364, 4.274, 21.99], [1.586, 7.78, 23.385], [0.114, 0.777, 21.996], [2.575, 1.057, 19.77], [2.834, 7.786, 21.798], [8.724, 7.8, 17.987], [0.441, 8.698, 16.337], [8.084, 0.766, 21.8], [5.364, 7.778, 21.992], [6.917, 2.537, 19.255], [4.817, 6.492, 16.887], [0.112, 7.779, 21.998], [4.248, 2.525, 22.279], [6.835, 7.77, 23.383], [7.688, 8.671, 14.66], [6.908, 6.028, 19.287], [1.584, 0.779, 23.388], [8.134, 6.014, 23.753], [9.5, 2.524, 22.282], [9.488, 2.883, 20.076], [5.688, 2.523, 23.807], [2.88, 9.531, 23.758], [6.599, 5.852, 15.957], [9.044, 0.461, 17.904], [7.802, 4.28, 19.75], [10.266, 9.35, 18.14], [0.178, 4.254, 19.034], [6.306, 0.619, 14.725], [6.395, 9.524, 19.818], [7.738, 0.648, 19.316], [2.835, 4.277, 21.794], [2.885, 6.03, 23.748], [2.882, 2.532, 23.756], [9.502, 6.023, 22.281], [1.764, 2.897, 19.289], [3.511, 7.959, 17.956], [4.095, 6.118, 20.243], [9.498, 9.526, 22.285], [6.833, 0.77, 23.385], [9.021, 9.475, 20.064], [5.691, 6.023, 23.804], [4.252, 6.026, 22.276], [9.465, 5.675, 20.158], [0.114, 4.274, 21.996], [1.738, 5.586, 19.322], [0.861, 8.269, 19.372], [1.589, 4.277, 23.383], [4.247, 9.527, 22.283], [5.686, 9.522, 23.811], [2.835, 0.784, 21.801], [2.595, 8.565, 15.727], [5.039, 7.888, 15.177], [7.784, 0.006, 13.28], [9.768, 0.163, 14.264], [5.419, 2.519, 17.258], [0.809, 3.867, 17.094], [1.642, 1.799, 16.849], [6.294, 6.935, 13.721], [4.461, 5.589, 13.468], [8.827, 4.483, 17.943], [1.545, 8.327, 13.539], [1.874, 4.53, 15.386], [3.005, 6.294, 15.951], [3.96, 1.271, 14.236], [9.863, 8.092, 14.355], [3.269, 2.916, 15.862], [6.028, 8.105, 17.615], [4.275, 9.98, 16.289], [8.446, 6.243, 13.095]]}, "structure_after_r2SCAN": {"cell_angstrom": [10.5, 10.5, 29.0], "elements": "O O Si O O Si O O O O Si Si O Si O O Si Si Si O Si O O O Si Si O O O O Si Si O O O O Si O O O O O Si O Si Si O Si O O O O Si O O O O O O O O Si O Si Si Si O O Si O O O O O Hf O O O O O O Hf Hf Hf Hf O Hf Hf O O O O O O O Hf O Hf O O O O O O Hf O Hf Hf O O Hf O Hf O O O O O Hf Hf Hf O O Hf O O O Hf O O O Hf Hf O O Hf O O O O Hf Hf O O Gd O Gd O Sr O Gd Gd O O O Gd O Sr Gd O O O O", "tags": "1001110011011110011100101001010001101000000101000011000101100111111101012112212121111221111122222121122112221122212211111111222211122122121122221111111111111111111", "positions_angstrom": [[10.229, 5.407, 11.188], [4.109, 6.675, 7.315], [1.584, 4.051, 7.839], [9.137, 9.124, 11.984], [7.434, 5.528, 10.819], [1.033, 4.428, 10.908], [2.352, 7.379, 5.562], [8.678, 5.124, 7.456], [2.03, 0.214, 9.277], [8.821, 3.278, 9.522], [1.629, 8.667, 6.283], [8.702, 5.243, 11.854], [0.736, 2.503, 14.158], [1.296, 9.276, 9.324], [6.006, 8.89, 12.199], [1.655, 8.47, 7.909], [7.398, 9.168, 8.372], [1.893, 9.323, 12.258], [9.13, 9.948, 10.636], [4.264, 3.165, 12.296], [3.836, 0.393, 6.14], [2.869, 3.189, 7.371], [4.704, 5.382, 10.95], [0.127, 3.354, 7.674], [3.861, 4.795, 12.226], [7.943, 5.652, 6.092], [7.91, 9.407, 5.272], [10.244, 9.675, 9.5], [6.96, 10.434, 7.452], [1.166, 0.288, 12.405], [5.672, 6.67, 7.735], [6.789, 10.482, 5.831], [5.194, 10.15, 5.59], [1.751, 8.628, 10.759], [3.509, 9.743, 12.436], [5.534, 3.272, 6.497], [0.603, 0.918, 13.877], [0.074, 8.82, 5.795], [6.182, 8.06, 8.431], [6.534, 6.389, 6.404], [7.602, 4.289, 5.219], [2.514, 9.981, 5.888], [3.943, 3.288, 6.141], [4.477, 9.866, 10.007], [9.007, 8.393, 5.998], [4.906, 9.841, 11.579], [3.984, 0.674, 7.746], [2.973, 6.073, 6.309], [8.116, 2.613, 7.122], [3.692, 1.853, 5.387], [0.44, 2.909, 11.063], [1.686, 4.483, 9.425], [9.042, 3.619, 7.97], [3.614, 4.779, 5.487], [7.008, 1.477, 5.186], [6.1, 3.264, 10.397], [8.846, 6.849, 5.445], [2.226, 4.794, 11.983], [8.609, 3.582, 12.082], [8.65, 8.45, 7.596], [5.913, 5.393, 8.703], [3.596, 0.527, 9.263], [8.959, 1.077, 11.092], [9.338, 2.658, 10.942], [4.985, 2.33, 11.096], [6.078, 4.902, 10.216], [1.722, 0.322, 14.946], [3.86, 1.922, 10.028], [7.038, 2.917, 5.956], [7.727, 9.698, 9.835], [1.665, 5.462, 7.061], [5.525, 0.932, 11.79], [0.175, 6.165, 23.567], [3.554, 1.099, 18.014], [3.123, 4.472, 19.378], [7.815, 7.906, 21.558], [5.095, 0.911, 21.753], [3.836, 2.683, 20.001], [7.86, 2.655, 23.513], [1.011, 0.411, 18.307], [0.17, 2.665, 23.572], [4.568, 9.813, 18.267], [2.324, 7.638, 19.499], [8.165, 6.22, 16.838], [6.071, 9.596, 15.824], [0.168, 9.668, 23.573], [6.568, 4.406, 23.14], [7.327, 8.072, 19.429], [6.239, 0.387, 17.492], [3.358, 9.685, 19.904], [9.569, 6.352, 15.552], [4.264, 4.824, 17.768], [7.815, 4.404, 21.555], [7.86, 9.651, 23.519], [5.094, 4.411, 21.75], [1.317, 7.916, 23.144], [-0.155, 0.913, 21.756], [2.359, 1.184, 19.552], [2.565, 7.922, 21.557], [8.504, 7.991, 17.772], [0.265, 8.85, 16.193], [7.815, 0.903, 21.56], [5.094, 7.914, 21.752], [6.683, 2.672, 19.06], [4.667, 6.594, 16.802], [-0.157, 7.916, 21.757], [3.979, 2.662, 22.039], [6.566, 7.906, 23.143], [7.54, 8.762, 14.576], [6.771, 6.153, 18.905], [1.315, 0.916, 23.147], [7.864, 6.15, 23.513], [9.231, 2.66, 22.042], [9.23, 2.997, 19.872], [5.418, 2.659, 23.567], [2.611, 9.667, 23.518], [6.434, 5.94, 15.854], [8.868, 0.636, 17.742], [7.588, 4.392, 19.526], [10.044, 9.489, 17.972], [-0.038, 4.365, 18.825], [6.17, 0.704, 14.615], [6.164, 9.703, 19.667], [7.542, 0.811, 19.139], [2.566, 4.414, 21.554], [2.616, 6.166, 23.508], [2.613, 2.669, 23.516], [9.233, 6.16, 22.041], [1.515, 3.013, 19.084], [3.353, 8.091, 17.795], [3.851, 6.241, 20.008], [9.229, 9.663, 22.045], [6.564, 0.906, 23.144], [8.775, 9.601, 19.843], [5.422, 6.16, 23.564], [3.983, 6.163, 22.036], [9.233, 5.786, 19.923], [-0.155, 4.411, 21.756], [1.505, 5.715, 19.078], [0.635, 8.376, 19.162], [1.32, 4.413, 23.142], [3.978, 9.663, 22.043], [5.418, 9.659, 23.571], [2.566, 0.92, 21.561], [2.452, 8.653, 15.626], [4.921, 7.969, 15.101], [7.654, 0.082, 13.175], [9.633, 0.282, 14.11], [5.226, 2.642, 17.064], [0.6, 3.985, 16.88], [1.377, 1.9, 16.645], [6.192, 6.957, 13.675], [4.373, 5.534, 13.512], [8.638, 4.529, 17.75], [1.458, 8.328, 13.446], [1.723, 4.661, 15.184], [2.888, 6.389, 15.847], [3.827, 1.322, 14.156], [9.729, 8.143, 14.272], [3.07, 3.012, 15.696], [5.86, 8.246, 17.534], [4.141, 10.102, 16.117], [8.416, 6.229, 13.066]]}, "run_times": ["melt and quench of 2 cells with the learned potential PET-MAD, 64 runs (163 atoms): 2,127 to 6,183 s each on 4 vCPUs (AMD EPYC, Intel Xeon).", "r²SCAN relaxation in VASP, 128 runs (163 atoms): 764 to 6,133 s each on 16 vCPUs (AMD EPYC, Intel Xeon).", "HSE06 single point in VASP, 4 runs (163 atoms): 1,410 to 1,821 s each on 16 vCPUs (AMD EPYC, Intel Xeon)."]}